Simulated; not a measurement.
{"formula": "ZnSb2O6", "space_group": "P4_2/mnm", "property": "point defect", "of": {"defect": "interstitial Sb"}, "method": {"name": "r²SCAN supercell at one k-point, searched from several starting structures in PBEsol, corrected for its size, and set against HSE06's band edges", "program": "VASP 6.6.1, with our DFT code for the band edges and the permittivity, and pydefect 0.10.1 for the correction"}, "notes": ["Charges from +5 to +1 were calculated, in a supercell of 90 atoms whose images lie 10.4 Å apart. There, at one mean-value k-point, away from Γ, VASP relaxed 19 defect structures with PBEsol, and then, with r²SCAN, the best at each charge that the defect held. A relaxation stops, often at its first step in the second functional, once it is predicted to gain under 4 meV more in the first or 8 meV in the second, and that gain is counted. One that runs out of steps may have up to 50 meV left. The size correction (after Kumagai and Oba) uses a static permittivity of 10.0 to 12.6 by axis.", "Only its likeliest places were calculated, so a lower one may have been missed. Only the nearest neighbours are listed, so longer bonds may be left out.", "The remaining notes are on the crystal's structure and ground state.", "The gap of an oxide of Zn, Cd, In or tetravalent Sn in r²SCAN is often half the real one."], "caution": "Some of these results are doubtful; see the notes after them.", "values": {"stable_charges": null, "transition_levels": null, "formation_energy_with_fermi_level_at_valence_band_top_eV": null, "formation_energy_with_fermi_level_in_mid_gap_eV": null}, "structure": {"cell": {"a": 4.682, "c": 9.294}, "sites": [["Zn", "2a", 0, 0, 0], ["Sb", "4e", 0, 0, 0.3322], ["O", "4f", 0.3111, 0.3111, 0], ["O", "8j", 0.3007, 0.3007, 0.3267]], "relaxed_in": "r²SCAN", "starting_structure": "a measured one from the Crystallography Open Database"}, "ground_state": {"method": "r²SCAN", "program": "our DFT code", "energy_above_hull_meV_per_atom": 0, "magnetic_order": "none"}, "notes_on_the_results": {"notes": ["The band edges are HSE06's, by our DFT code, 2.8 eV apart. Aligned by the mean electrostatic potential, HSE06's valence-band top lies 0.93 eV below r²SCAN's, and its conduction-band bottom 0.28 eV above r²SCAN's, whose gap is 1.56 eV with the supercell's settings. These values leave out spin–orbit coupling, which hardly changes the ground state's gap. Unless it is said below, a deep level stays put while those edges move, so its depth changes by that edge's shift.", "The defect's levels aren't settled, since at a charge of +3 and +2 the whole cell rearranged. Started from the same rearrangement, the perfect supercell gains nothing that matters in PBEsol, so the rearrangement is the defect's own, and reaches too far for this cell.", "The study goes on without counting those runs of the defect, so none of the numbers below is settled. That leaves no calculated state at a charge of +2, though one there may be stable. It may lie far lower, so any formation energy below may be far too high, and any charge beyond those that were calculated is a guess. As the Fermi level rises through the gap, the defect's charge goes from +5 to +4, then +3, then +2, then +1, then 0. (+5/+4) lies 1.87 eV above the valence-band top and 0.89 eV below the conduction-band bottom: its electron traps itself on and around one Sb (one with 6 O neighbours), though it is at the point of spreading. That comes from the closed shell's own orbital, counted from the band edge, which avoids the self-interaction that spreads such a carrier. This level moves with that edge, so HSE06's shift is no part of its depth. In our tests an electron that spreads this far over its neighbours came out up to 1 eV deeper than in HSE06, where that charge often wasn't stable. (+4/+3) isn't settled: at a charge of +3, a state that holds its electron may be missing. (+3/+2) isn't settled: at a charge of +3, a state that holds its electron may be missing. (+2/+1) isn't settled: at a charge of +2, a state that holds its electron may be missing. (+1/0) isn't settled: at a charge of +1, a further electron may well be held like the one before it, but this method can't show by how much. It isn't known whether the defect can turn negative.", "At a charge of +5, it has 6 O at 1.90 to 2.08 Å, and one Zn atom has moved 1.4 Å away from it. At a charge of +4 the defect has the trapped electron. 25% of its orbital is on one Sb, with 37% in all on four O nearby. The Sb's 6 bonds to O, of 1.90 to 2.08 Å, lengthen by between 0.06 and 0.22 Å.", "Formation energy, not settled: 1.36 eV with the Fermi level in mid-gap (−5.56 eV at the valence-band top and 6.77 eV or less at the conduction-band bottom), under the conditions of growth that favour the defect most, with a chemical potential, counted from the element at 0 K, of −0.46 eV for Sb, in equilibrium with solid Sb₂O₃ from the Materials Project and solid ZnSb₂O₄ from the Materials Project. Under the conditions that favour it least, it costs 2.36 eV more. Where the energy is below zero, the defect would form until it had moved the Fermi level.", "At a charge of +4 the defect can capture a hole from the valence-band top, which frees 1.87 eV. Its luminescence isn't settled, since its levels aren't, so these numbers are only for information. The atoms then move, by 3.0 amu^½ Å in mass-weighted distance, and give 1.45 eV to phonons, so the emission peaks at 0.42 eV. Of that relaxation, 0.50 eV is the correction for the cell's size, mostly for the ions' polarisation beyond it. The motion and its forces are only those within the cell. By the forces that set off that motion, the phonons' mean energy is 61 meV, and so the Huang–Rhys factor is 24. That makes the band 0.70 eV wide at half its height in the cold, and 0.77 eV at 300 K. The two states' parabolas cross 0.03 eV up, which is the classical barrier to capture without light. Any error in HSE06's gap passes into these energies.", "At a charge of +3 and +2 at least one starting structure didn't settle, or rearranged the whole cell, and is left out. At a charge of +5 the correction for the cell's size is 5.2 eV. It takes the charge as a point, and hasn't been tested here at so high a charge, so what rests on that state is less sure than usual.", "These further numbers aren't settled. States at a charge of +3 and +2 aren't counted, since the whole cell rearranged. A state at a charge of +1 isn't counted, since some of the charge is in a band. If they are counted, then by r²SCAN's own states, at +5, +4, +3, +2 and +1, without the trapped one, (+4/+3) lies 0.25 eV inside the valence band, (+5/+3) lies 0.97 eV above the valence-band top, (+3/+2) lies 0.48 eV inside the conduction band, (+2/+1) lies 1.06 eV inside the conduction band and the uncounted state at a charge of +2 misses being stable by 0.48 eV. A carrier in a wide orbital is counted from its band edge there, and moves with it from r²SCAN to HSE06. The energy of so spread an electron depends on the cell. At its one k-point, the perfect crystal's lowest empty level lies 0.87 eV above the conduction-band bottom. The formation energy in mid-gap is then 0.54 eV, under the conditions of growth that favour the defect most."], "on_the_method": {"known_error": "This sort of defect wasn't checked systematically, but donors' levels deeper than 0.1 eV were 0.4 eV from measured ones on average, and anion vacancies' 0.6 eV; formation energies were 0.5 eV off for Schottky and Frenkel pairs, nearly all in halides, and a like calculation of neutral oxygen vacancies was 0.8 eV off."}}, "run_times": {"this_property": ["Our DFT code, r²SCAN single point (18 atoms, 75 k-points): 7 s on 4 vCPUs (Intel Xeon 6975P-C).", "Our DFT code, HSE06 single point with band energies (18 atoms, 75 k-points, bands at 2 k-points): 68 s on 16 vCPUs (AMD EPYC).", "Our DFT code, r²SCAN single point with band energies (18 atoms, 108 k-points, bands at 4 k-points): 11 s on 4 vCPUs (Intel Xeon Platinum 8488C).", "Our DFT code, r²SCAN DFPT Γ-point phonons, permittivity and Born charges with their ground state (18 atoms, 64 k-points, further k-points of its own for the field's response): 2.4 min on 4 vCPUs (AMD EPYC).", "pydefect, finite-size charge corrections, 31 runs: 2 to 3 s each on 4 vCPUs, summing to 69 s.", "Its runs, timed or not, include those on the perfect crystal, and any on an element, but not those behind its hull of competing phases."]}}